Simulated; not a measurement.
{"formula": "Ni2Pd2SnSi", "space_group": "P4mm", "property": "electric field gradients and quadrupole couplings", "method": {"name": "r²SCAN", "program": "our DFT code", "known_error": "In our tests on 74 crystals, 83 quadrupole couplings of various elements lay typically 10% from the measured ones, and within 25% four times in five, though small ones can be far off."}, "notes": ["The gradients are for atoms at rest. Vzz is the tensor's principal value of largest size. A coupling is the size of eQVzz/h, for the isotope's tabulated quadrupole moment Q (Stone, IAEA, INDC(NDS)-0833, 2021). A site's number counts its element's sites in the structure's order.", "Spin–orbit coupling is left out, which can move the gradients at and beside Sn. In our tests it moved some heavy elements' by next to nothing, and Bi's in Bi₂Se₃ by over half.", "The gradient at Ni is less sure than the known error says. In our repeats of gradients over 0.3 × 10²¹ V/m² that passed our other checks, our DFT code's and VASP's sizes differed by over a quarter at 17 of 48 sites of Ni and 12 of 44 of Ir, against 4% of all others."], "caution": "Some of these results are doubtful; see the notes after them.", "structure": {"cell": {"a": 3.623, "c": 6.515}, "sites": [["Ni", "2c", 0.5, 0, 0], ["Pd", "1a", 0, 0, 0.3147], ["Pd", "1b", 0.5, 0.5, 0.5716], ["Sn", "1a", 0, 0, 0.7242], ["Si", "1b", 0.5, 0.5, 0.211]], "relaxed_in": "r²SCAN", "starting_structure": "a calculated one from the Open Quantum Materials Database"}, "values": {"sites": {"Ni": {"Vzz_1e21_V_per_m2": 2.55, "asymmetry": 0.89, "Vzz_axis": "along c", "isotope": "61Ni", "quadrupole_coupling_size_MHz": 10.0, "highest_NQR_line_MHz": 5.62}, "Pd1": {"Vzz_1e21_V_per_m2": -3.76, "asymmetry": 0.0, "isotope": "105Pd", "quadrupole_coupling_size_MHz": 60.0, "highest_NQR_line_MHz": 18.0}, "Pd2": {"Vzz_1e21_V_per_m2": 0.97, "asymmetry": 0.0, "isotope": "105Pd", "quadrupole_coupling_size_MHz": 15.5, "highest_NQR_line_MHz": 4.66}, "Sn": {"Vzz_1e21_V_per_m2": -7.66, "asymmetry": 0.0}, "Si": {"Vzz_1e21_V_per_m2": -1.47, "asymmetry": 0.0}}}, "ground_state": {"method": "r²SCAN", "program": "our DFT code", "energy_above_hull_meV_per_atom": 69, "magnetic_order": "none"}, "notes_on_the_results": {"notes": ["By Löwdin's projections, Ni's d orbitals hold 8.95 electrons, and dxy + dx²−y² − (dxz + dyz)/2 − dz² is −0.01, with z along the axis of Vzz. These counts move charge from anions to cations, so they compare only between sites with like neighbours, and to about 0.03 electron. A positive imbalance makes Vzz more positive, but uneven p orbitals, which aren't counted, often outweigh it.", "The gradient at Pd1 and Pd2 is what is left of large parts that cancel. In our repeats of gradients over 0.3 × 10²¹ V/m² that passed our other checks, our DFT code's and VASP's sizes differed by over a quarter at 3 of 36 sites of Pd and 12 of 55 of Pt.", "At Pd1, Pd2, Sn and Si, a coarser mesh of k-points may change the gradient by up to a quarter, or by 0.04 × 10²¹ V/m² where it is small.", "Where the asymmetry is near 1, Vzz's sign and axis say little."]}, "run_times": {"this_property": ["Our DFT code, r²SCAN single point with electric field gradients (6 atoms, 4,608 k-points): 22 s on 16 vCPUs (AMD EPYC).", "Our DFT code, r²SCAN single point with electric field gradients (6 atoms, 2,250 k-points): 38 s on 4 vCPUs (AMD EPYC).", "Our DFT code, r²SCAN single point (6 atoms, 980 k-points): 22 s on 4 vCPUs (AMD EPYC).", "Together these used 9.9 vCPU-minutes."]}}